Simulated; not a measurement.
{"formula": "SrBiO2I", "space_group": "Cmcm", "property": "Seebeck coefficient against doping and temperature", "of": {"carriers": "holes"}, "method": {"name": "Boltzmann equation at a constant relaxation time, on HSE06's bands with spin–orbit coupling, as our own script fitted them to its levels and r²SCAN's", "program": "The DFT code and BoltzTraP2 26.3.1", "known_error": "In our only tests with gaps over 1 eV in r²SCAN, on three oxides and TiCoSb, whose gaps reach 2.2 eV, it fell short of all 14 measured coefficients, typically by a third."}, "notes": ["BoltzTraP2 interpolated the bands from 364 k-points that symmetry leaves distinct, and misses further points near the edges by about 1 meV.", "Each mass is that of one parabolic band with as many holes and the same conductivity or Seebeck coefficient.", "The values without an axis are for grains of all orientations side by side.", "While one sign of carrier conducts, the coefficient depends on how the relaxation time changes with energy, and not on its length. The second set of values has scattering in proportion to the density of states, which in doped crystals missed measurements by more, nearly always falling short, and sometimes had the wrong sign.", "Doping only moves the Fermi level in the static crystal's bands, which is crude at 10²¹ per cm³. Phonon drag and polarons are left out, and whether the crystal can be so doped or so heated isn't calculated.", "The remaining notes are on the crystal's structure and ground state.", "With spin–orbit coupling a gap in r²SCAN is usually too narrow, so it needn't be nearer the real one than the gap without."], "caution": "Some of these results are doubtful; see the notes after them.", "values": {"net_doping_per_cm3": [1e+18, 1e+19, 1e+20, 1e+21], "seebeck_coefficient_microvolt_per_K": {"300 K": [672, 474, 284, 128], "600 K": [766, 567, 370, 179], "900 K": [804, 606, 408, 211]}, "seebeck_coefficient_with_scattering_by_density_of_states_microvolt_per_K": {"300 K": [580, 382, 193, 67], "600 K": [701, 503, 308, 140], "900 K": [767, 568, 372, 188]}, "seebeck_coefficient_by_axis_microvolt_per_K": {"a": {"300 K": [682, 485, 295, 138], "600 K": [771, 573, 375, 180], "900 K": [802, 604, 405, 206]}, "b": {"300 K": [629, 431, 239, 82], "600 K": [715, 517, 320, 131], "900 K": [759, 561, 363, 169]}, "c": {"300 K": [683, 485, 294, 132], "600 K": [779, 580, 383, 192], "900 K": [823, 625, 427, 232]}}, "conductivity_over_relaxation_time_1e18_per_ohm_m_s": {"300 K": [0.014, 0.14, 1.4, 12], "600 K": [0.011, 0.11, 1.1, 10], "900 K": [0.0096, 0.096, 0.95, 9.0]}, "conductivity_over_relaxation_time_by_axis_1e18_per_ohm_m_s": {"a": {"300 K": [0.022, 0.22, 2.2, 21], "600 K": [0.019, 0.19, 1.9, 18], "900 K": [0.016, 0.16, 1.6, 15]}, "b": {"300 K": [0.0086, 0.085, 0.8, 5.0], "600 K": [0.0047, 0.047, 0.46, 3.5], "900 K": [0.0032, 0.032, 0.31, 2.6]}, "c": {"300 K": [0.011, 0.11, 1.1, 11], "600 K": [0.01, 0.1, 1.0, 9.7], "900 K": [0.0093, 0.093, 0.93, 9.0]}}, "fermi_level_below_the_valence_band_top_eV": {"300 K": [-0.13, -0.07, -0.01, 0.08], "600 K": [-0.33, -0.21, -0.09, 0.05], "900 K": [-0.55, -0.37, -0.19, 0.0]}, "conductivity_mass_in_electron_masses": {"300 K": [2.0, 2.0, 2.1, 2.3], "600 K": [2.5, 2.5, 2.5, 2.7], "900 K": [2.9, 2.9, 3.0, 3.1]}, "seebeck_mass_in_electron_masses": {"300 K": [4.0, 4.0, 4.2, 4.9], "600 K": [4.1, 4.1, 4.1, 4.0], "900 K": [3.7, 3.7, 3.7, 3.5]}, "highest_power_factor_over_relaxation_time_1e10_W_per_m_K2_s": {"300 K": 21, "600 K": 33, "900 K": 40}, "doping_at_that_power_factor_per_cm3": {"300 K": 9e+20, "600 K": 1e+21, "900 K": 1e+21}, "seebeck_coefficient_at_that_power_factor_microvolt_per_K": {"300 K": 136, "600 K": 179, "900 K": 211}, "gap_of_these_bands_eV": 3.68}, "structure": {"cell": {"a": 5.906, "b": 13.7, "c": 5.765}, "sites": [["Sr", "4c", 0, 0.093, 0.25], ["Bi", "4c", 0, 0.427, 0.25], ["O", "8e", 0.27, 0, 0], ["I", "4c", 0, 0.7558, 0.25]], "relaxed_in": "r²SCAN", "starting_structure": "a measured one from the Crystallography Open Database"}, "ground_state": {"method": "r²SCAN", "program": "dft", "energy_above_hull_meV_per_atom": 0, "magnetic_order": "none"}, "notes_on_the_results": {"notes": ["The bands are r²SCAN's, corrected by a fit to HSE06's own levels at 38 k-points. Near the edges the fit misses a point that is left out of it by about 4 meV, on average.", "The bands have a gap of 3.68 eV, against a gap of 3.14 eV in r²SCAN with spin–orbit coupling.", "Within 0.3 eV of their top, the valence bands have maxima at a point near k = (0.37, 0.99, 0) (2 valleys) and at the zone-boundary point k = (0.5, 0.5, 0.5) (one valley, shared by 2 bands, 0.07 eV lower). Here k is in the reciprocal axes of the conventional cell. Valleys with a barrier of under 15 meV between them count as one.", "The highest power factor is sought among the dopings of 10¹⁷ to 10²¹ per cm³ that give the coefficient the carriers' own sign, and leave the Fermi level within 0.5 eV of the gap. At 600 and 900 K it is still rising at one of those limits.", "The remaining notes are on the crystal's structure and ground state.", "Without spin–orbit coupling, a wide gap in r²SCAN of an oxide of Bi is typically within about 10% of the measured edge of absorption."]}, "run_times": {"this_property": ["r²SCAN+SOC single point with band energies, 6 runs (10 atoms, 36 k-points): from 10 s (bands at 8 k-points) to 43 s (bands at 97 k-points) on 16 vCPUs (Intel Xeon), summing to 2.4 min.", "r²SCAN+SOC single point with band energies (10 atoms, 36 k-points, bands at 4 k-points): 24 s on 4 vCPUs (Intel Xeon).", "Gaussian-process model of a hybrid's correction to the bands, 3 runs: 2 s each on 4 vCPUs, summing to 6 s.", "HSE06+SOC single point with band energies, 2 runs (10 atoms, 3×3×3 k-mesh, light settings): 1.7 min (bands at 12 k-points) and 2.1 min (bands at 18 k-points) on 16 vCPUs (Intel Xeon).", "BoltzTraP2, band interpolation and Boltzmann transport (10 atoms, 8 bands, 364 irreducible k-points): 5 s on 4 vCPUs (Intel Xeon).", "BoltzTraP2, band interpolation and search for valleys (10 atoms, 8 bands, 364 irreducible k-points): 3 s on 4 vCPUs (Intel Xeon).", "Together these used 1.7 vCPU-hours."]}}